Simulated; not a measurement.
{"formula": "BaVSbO6", "space_group": "P-31c", "property": "band gap", "method": {"name": "HSE06, without phonons or spin–orbit coupling, but for the values that name the coupling", "program": "dft", "known_error": "In our tests on 25 oxides of early transition metals to which it gave 2 to 4 eV, HSE06 missed the measured gap, mostly an edge of absorption, by 0.4 eV on average, and was usually too wide."}, "notes": ["The change that spin–orbit coupling makes to the gap is from HSE06 made self-consistent with it."], "structure": {"cell": {"a": 5.197, "c": 11.428}, "sites": [["Ba", "2b", 0, 0, 0], ["V", "2c", "1/3", "2/3", 0.25], ["Sb", "2d", "2/3", "1/3", 0.25], ["O", "12i", 0.0142, 0.4034, 0.1543]], "relaxed_in": "r²SCAN", "starting_structure": "a calculated one from the Alexandria database"}, "values": {"band_gap_eV": 3.15, "gap_type": "direct", "valence_top_at": "Γ", "conduction_bottom_at": "Γ", "least_direct_gap_eV": 3.15, "band_gap_with_spin_orbit_eV": 3.14, "least_direct_gap_with_spin_orbit_eV": 3.14}, "ground_state": {"method": "r²SCAN", "program": "dft", "energy_above_hull_meV_per_atom": 90, "band_gap_eV": 1.99, "band_gap_with_spin_orbit_eV": 1.99, "magnetic_order": "none"}, "run_times": {"this_property": ["HSE06 single point with band energies (18 atoms, 48 k-points, bands at 2 k-points): 33 s on 16 vCPUs (AMD EPYC).", "HSE06 single point (18 atoms, 32 k-points): 19 s on 16 vCPUs (AMD EPYC).", "HSE06+SOC single point (18 atoms, 32 k-points): 2.1 min on 16 vCPUs (AMD EPYC).", "Together these used 47 vCPU-minutes."]}}